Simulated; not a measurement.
{"material": "amorphous Ga₀.₆Sc₀.₄O₁.₅ on GaN", "family": "amorphous insulators on GaN and silicon carbide", "design": {"channel": "GaN", "host": "Ga", "guest": "Sc", "share": 0.4, "nitrogen": 0}, "what": "one periodic stack of amorphous Ga₀.₆Sc₀.₄O₁.₅ and GaN(0001), with two interfaces", "formula": "Ga150Sc20H18N120O84", "method": "Quenched from the melt with the learned potential PET-MAD, and partly relaxed in r²SCAN with the channel's inner planes held. The barriers use this stack's line-up, HSE06 edges for the channel, and dielectric-dependent PBE0 edges for the vibrating glass. The channel is two mirrored halves, whose backs are capped with hydrogen and face each other across a gap.", "check_against_measurements": {"summary": "Barriers for holes were compared with 18 photoemission values from three groups, mostly of simple oxides on GaN. A change of insulator within one group's values was 0.63 eV off, against 1.03 eV for predicting no change, but among the metal oxides alone it was hardly better than predicting no change. Barriers for electrons failed the same check (1.6 eV off, no better than no change), and oxynitrides, the interface's own dipole and the other properties are unchecked.", "properties": {"barrier for holes": {"bar": "missed, with an error in a change of 0.63 eV, where 0.5 was allowed and predicting no change gives 1.03", "least_change_taken_as_resolved": "0.65 eV"}}, "failed": {"barrier for electrons": "an error in a change of 1.63 eV, against a bar of 0.50 and 1.60 for predicting no change"}}, "known_limit": "Against 12 measured cases on GaN and SiC, ten of this method's conduction edges were within about 0.8 eV, as often high as low. MgO's was about 3 eV too low, and that of an oxide of Al and Ti 1.5 eV too high. So a change in the barrier for electrons between insulators was no better than predicting none.", "caveats": ["By our own rule, a cell is partly crystallised if its cations' strongest Bragg peak is over half a perfect crystal's. Glassy ones have 0.15 to 0.4 of it, and some lie between.", "The hybrid's gaps of these glasses can miss those of real films by about 2 eV either way. Silica's is 9.9 eV against a measured 8.9 (Afanas'ev and Stesmans, 2000), and MgO's barriers on GaN are 2.3 eV for holes and 0.1 for electrons, against a measured 1.2 and 2.8 (Supardan and colleagues, 2019)."], "against_photoemission": "This very pair wasn't compared. In the check's Ga₂O₃ on GaN, the insulator's conduction edge over the channel's valence edge is 0.38 eV below one group's measured value, and the barrier for holes is within 0.1 eV of one group's measured value. This design may miss by another amount.", "quench_ps": 14.1, "partly_crystallised": false, "strongest_bragg_peak_of_the_cations": 0.364, "barriers_ev": {"electrons": 0.803, "holes": 1.393}, "r2scan_gap_at_one_k_point_ev": 2.428, "largest_force_left_ev_angstrom": 0.095, "structure_from_learned_potential": {"lattice_angstrom": [[9.567, 5.524, 0.0], [-9.567, 5.524, 0.0], [0.0, 0.0, 46.353]], "sites_fractional": [["Ga", 0.9982, 0.4978, 0.6043], ["Ga", 0.1636, 0.8301, 0.6037], ["Ga", 0.0015, 0.0046, 0.6063], ["Ga", 0.1661, 0.336, 0.6058], ["Ga", 0.3321, 0.665, 0.6066], ["Ga", 0.334, 0.1705, 0.6048], ["Ga", 0.4959, 0.4974, 0.6057], ["Ga", 0.6673, 0.8368, 0.6045], ["Ga", 0.5002, 0.0009, 0.6036], ["Ga", 0.6666, 0.3329, 0.6059], ["Ga", 0.8324, 0.6665, 0.6044], ["Ga", 0.8297, 0.1651, 0.6051], ["N", 0.1664, 0.6643, 0.5911], ["N", 0.3309, 0.0004, 0.5915], ["N", 0.1672, 0.1696, 0.5918], ["N", 0.3328, 0.5003, 0.5913], ["N", 0.4985, 0.8324, 0.5912], ["N", 0.5014, 0.3347, 0.5914], ["N", 0.6641, 0.6663, 0.5922], ["N", 0.8344, 0.0017, 0.5913], ["N", 0.6663, 0.1678, 0.5909], ["N", 0.8315, 0.4993, 0.5912], ["N", 0.9984, 0.8361, 0.5916], ["N", 0.9969, 0.3308, 0.5913], ["Ga", 0.1672, 0.666, 0.5492], ["Ga", 0.3331, 0.0003, 0.5492], ["Ga", 0.1666, 0.1671, 0.5496], ["Ga", 0.3333, 0.5001, 0.5495], ["Ga", 0.4995, 0.8326, 0.5493], ["Ga", 0.5005, 0.3337, 0.5494], ["Ga", 0.666, 0.6663, 0.5496], ["Ga", 0.8338, 0.0005, 0.5493], ["Ga", 0.6671, 0.1673, 0.5491], ["Ga", 0.8328, 0.4995, 0.5493], ["Ga", 0.9997, 0.8342, 0.5493], ["Ga", 0.9997, 0.3328, 0.5494], ["N", 0.0, 0.5, 0.5355], ["N", 0.1667, 0.8333, 0.5355], ["N", 0.0, 0.0, 0.5355], ["N", 0.1667, 0.3333, 0.5355], ["N", 0.3333, 0.6667, 0.5355], ["N", 0.3333, 0.1667, 0.5355], ["N", 0.5, 0.5, 0.5355], ["N", 0.6667, 0.8333, 0.5355], ["N", 0.5, 0.0, 0.5355], ["N", 0.6667, 0.3333, 0.5355], ["N", 0.8333, 0.6667, 0.5355], ["N", 0.8333, 0.1667, 0.5355], ["Ga", 0.0, 0.5, 0.4932], ["Ga", 0.1667, 0.8333, 0.4932], ["Ga", 0.0, 0.0, 0.4932], ["Ga", 0.1667, 0.3333, 0.4932], ["Ga", 0.3333, 0.6667, 0.4932], ["Ga", 0.3333, 0.1667, 0.4932], ["Ga", 0.5, 0.5, 0.4932], ["Ga", 0.6667, 0.8333, 0.4932], ["Ga", 0.5, 0.0, 0.4932], ["Ga", 0.6667, 0.3333, 0.4932], ["Ga", 0.8333, 0.6667, 0.4932], ["Ga", 0.8333, 0.1667, 0.4932], ["N", 0.1667, 0.6667, 0.4794], ["N", 0.3333, 1.0, 0.4794], ["N", 0.1667, 0.1667, 0.4794], ["N", 0.3333, 0.5, 0.4794], ["N", 0.5, 0.8333, 0.4794], ["N", 0.5, 0.3333, 0.4794], ["N", 0.6667, 0.6667, 0.4794], ["N", 0.8333, 1.0, 0.4794], ["N", 0.6667, 0.1667, 0.4794], ["N", 0.8333, 0.5, 0.4794], ["N", 0.0, 0.8333, 0.4794], ["N", 1.0, 0.3333, 0.4794], ["Ga", 0.1667, 0.6667, 0.4372], ["Ga", 0.3333, 1.0, 0.4372], ["Ga", 0.1667, 0.1667, 0.4372], ["Ga", 0.3333, 0.5, 0.4372], ["Ga", 0.5, 0.8333, 0.4372], ["Ga", 0.5, 0.3333, 0.4372], ["Ga", 0.6667, 0.6667, 0.4372], ["Ga", 0.8333, 1.0, 0.4372], ["Ga", 0.6667, 0.1667, 0.4372], ["Ga", 0.8333, 0.5, 0.4372], ["Ga", 0.0, 0.8333, 0.4372], ["Ga", 1.0, 0.3333, 0.4372], ["N", 0.0, 0.5, 0.4234], ["N", 0.1667, 0.8333, 0.4234], ["N", 0.0, 0.0, 0.4234], ["N", 0.1667, 0.3333, 0.4234], ["N", 0.3333, 0.6667, 0.4234], ["N", 0.3333, 0.1667, 0.4234], ["N", 0.5, 0.5, 0.4234], ["N", 0.6667, 0.8333, 0.4234], ["N", 0.5, 0.0, 0.4234], ["N", 0.6667, 0.3333, 0.4234], ["N", 0.8333, 0.6667, 0.4234], ["N", 0.8333, 0.1667, 0.4234], ["Ga", 0.0, 0.5, 0.3812], ["Ga", 0.1667, 0.8333, 0.3812], ["Ga", 0.0, 0.0, 0.3812], ["Ga", 0.1667, 0.3333, 0.3812], ["Ga", 0.3333, 0.6667, 0.3812], ["Ga", 0.3333, 0.1667, 0.3812], ["Ga", 0.5, 0.5, 0.3812], ["Ga", 0.6667, 0.8333, 0.3812], ["Ga", 0.5, 0.0, 0.3812], ["Ga", 0.6667, 0.3333, 0.3812], ["Ga", 0.8333, 0.6667, 0.3812], ["Ga", 0.8333, 0.1667, 0.3812], ["N", 0.1667, 0.6667, 0.3674], ["N", 0.3333, 1.0, 0.3674], ["N", 0.1667, 0.1667, 0.3674], ["N", 0.3333, 0.5, 0.3674], ["N", 0.5, 0.8333, 0.3674], ["N", 0.5, 0.3333, 0.3674], ["N", 0.6667, 0.6667, 0.3674], ["N", 0.8333, 1.0, 0.3674], ["N", 0.6667, 0.1667, 0.3674], ["N", 0.8333, 0.5, 0.3674], ["N", 0.0, 0.8333, 0.3674], ["N", 1.0, 0.3333, 0.3674], ["H", 0.3333, 1.0, 0.3454], ["H", 0.1667, 0.1667, 0.3454], ["H", 0.3333, 0.5, 0.3454], ["H", 0.5, 0.8333, 0.3454], ["H", 0.6667, 0.6667, 0.3454], ["H", 0.6667, 0.1667, 0.3454], ["H", 0.8333, 0.5, 0.3454], ["H", 0.0, 0.8333, 0.3454], ["H", 1.0, 0.3333, 0.3454], ["Ga", 0.0012, 0.4952, 0.9996], ["Ga", 0.1688, 0.8301, 0.9994], ["Ga", 0.0061, 0.004, 0.9989], ["Ga", 0.1716, 0.3323, 0.0009], ["Ga", 0.3365, 0.6663, 0.9986], ["Ga", 0.3366, 0.165, 0.002], ["Ga", 0.5049, 0.5018, 0.9987], ["Ga", 0.6713, 0.835, 0.0004], ["Ga", 0.5009, 0.0009, 0.0], ["Ga", 0.6687, 0.3321, 0.9999], ["Ga", 0.8354, 0.6645, 1.0], ["Ga", 0.8338, 0.1647, 0.0016], ["N", 0.1675, 0.6624, 0.0132], ["N", 0.3344, 0.996, 0.0145], ["N", 0.17, 0.1665, 0.0147], ["N", 0.3372, 0.5011, 0.0135], ["N", 0.5024, 0.8343, 0.013], ["N", 0.5034, 0.3348, 0.0135], ["N", 0.6701, 0.6679, 0.014], ["N", 0.8383, 1.0, 0.0141], ["N", 0.6666, 0.1647, 0.0143], ["N", 0.8368, 0.4981, 0.0139], ["N", 0.0031, 0.8346, 0.0124], ["N", 0.0027, 0.3311, 0.0138], ["Ga", 0.167, 0.666, 0.0555], ["Ga", 0.3335, 0.999, 0.0562], ["Ga", 0.1666, 0.1664, 0.0563], ["Ga", 0.3344, 0.5007, 0.0556], ["Ga", 0.5001, 0.8334, 0.0556], ["Ga", 0.5009, 0.3343, 0.0558], ["Ga", 0.667, 0.6666, 0.0558], ["Ga", 0.8343, 0.9997, 0.056], ["Ga", 0.6663, 0.1664, 0.0562], ["Ga", 0.834, 0.4998, 0.0558], ["Ga", 0.0006, 0.8338, 0.0552], ["Ga", 0.0006, 0.3335, 0.056], ["N", 0.0, 0.5, 0.0698], ["N", 0.1667, 0.8333, 0.0698], ["N", 0.0, 0.0, 0.0698], ["N", 0.1667, 0.3333, 0.0698], ["N", 0.3333, 0.6667, 0.0698], ["N", 0.3333, 0.1667, 0.0698], ["N", 0.5, 0.5, 0.0698], ["N", 0.6667, 0.8333, 0.0698], ["N", 0.5, 0.0, 0.0698], ["N", 0.6667, 0.3333, 0.0698], ["N", 0.8333, 0.6667, 0.0698], ["N", 0.8333, 0.1667, 0.0698], ["Ga", 0.0, 0.5, 0.1121], ["Ga", 0.1667, 0.8333, 0.1121], ["Ga", 0.0, 0.0, 0.1121], ["Ga", 0.1667, 0.3333, 0.1121], ["Ga", 0.3333, 0.6667, 0.1121], ["Ga", 0.3333, 0.1667, 0.1121], ["Ga", 0.5, 0.5, 0.1121], ["Ga", 0.6667, 0.8333, 0.1121], ["Ga", 0.5, 0.0, 0.1121], ["Ga", 0.6667, 0.3333, 0.1121], ["Ga", 0.8333, 0.6667, 0.1121], ["Ga", 0.8333, 0.1667, 0.1121], ["N", 0.1667, 0.6667, 0.1259], ["N", 0.3333, 1.0, 0.1259], ["N", 0.1667, 0.1667, 0.1259], ["N", 0.3333, 0.5, 0.1259], ["N", 0.5, 0.8333, 0.1259], ["N", 0.5, 0.3333, 0.1259], ["N", 0.6667, 0.6667, 0.1259], ["N", 0.8333, 1.0, 0.1259], ["N", 0.6667, 0.1667, 0.1259], ["N", 0.8333, 0.5, 0.1259], ["N", 0.0, 0.8333, 0.1259], ["N", 1.0, 0.3333, 0.1259], ["Ga", 0.1667, 0.6667, 0.1681], ["Ga", 0.3333, 1.0, 0.1681], ["Ga", 0.1667, 0.1667, 0.1681], ["Ga", 0.3333, 0.5, 0.1681], ["Ga", 0.5, 0.8333, 0.1681], ["Ga", 0.5, 0.3333, 0.1681], ["Ga", 0.6667, 0.6667, 0.1681], ["Ga", 0.8333, 1.0, 0.1681], ["Ga", 0.6667, 0.1667, 0.1681], ["Ga", 0.8333, 0.5, 0.1681], ["Ga", 0.0, 0.8333, 0.1681], ["Ga", 1.0, 0.3333, 0.1681], ["N", 0.0, 0.5, 0.1819], ["N", 0.1667, 0.8333, 0.1819], ["N", 0.0, 0.0, 0.1819], ["N", 0.1667, 0.3333, 0.1819], ["N", 0.3333, 0.6667, 0.1819], ["N", 0.3333, 0.1667, 0.1819], ["N", 0.5, 0.5, 0.1819], ["N", 0.6667, 0.8333, 0.1819], ["N", 0.5, 0.0, 0.1819], ["N", 0.6667, 0.3333, 0.1819], ["N", 0.8333, 0.6667, 0.1819], ["N", 0.8333, 0.1667, 0.1819], ["Ga", 0.0, 0.5, 0.2241], ["Ga", 0.1667, 0.8333, 0.2241], ["Ga", 0.0, 0.0, 0.2241], ["Ga", 0.1667, 0.3333, 0.2241], ["Ga", 0.3333, 0.6667, 0.2241], ["Ga", 0.3333, 0.1667, 0.2241], ["Ga", 0.5, 0.5, 0.2241], ["Ga", 0.6667, 0.8333, 0.2241], ["Ga", 0.5, 0.0, 0.2241], ["Ga", 0.6667, 0.3333, 0.2241], ["Ga", 0.8333, 0.6667, 0.2241], ["Ga", 0.8333, 0.1667, 0.2241], ["N", 0.1667, 0.6667, 0.2379], ["N", 0.3333, 1.0, 0.2379], ["N", 0.1667, 0.1667, 0.2379], ["N", 0.3333, 0.5, 0.2379], ["N", 0.5, 0.8333, 0.2379], ["N", 0.5, 0.3333, 0.2379], ["N", 0.6667, 0.6667, 0.2379], ["N", 0.8333, 1.0, 0.2379], ["N", 0.6667, 0.1667, 0.2379], ["N", 0.8333, 0.5, 0.2379], ["N", 0.0, 0.8333, 0.2379], ["N", 1.0, 0.3333, 0.2379], ["H", 0.3333, 1.0, 0.2599], ["H", 0.1667, 0.1667, 0.2599], ["H", 0.3333, 0.5, 0.2599], ["H", 0.5, 0.8333, 0.2599], ["H", 0.6667, 0.6667, 0.2599], ["H", 0.6667, 0.1667, 0.2599], ["H", 0.8333, 0.5, 0.2599], ["H", 0.0, 0.8333, 0.2599], ["H", 1.0, 0.3333, 0.2599], ["O", 0.9081, 0.6028, 0.8069], ["Sc", 0.7345, 0.5137, 0.7853], ["Sc", 0.3194, 0.9913, 0.6638], ["O", 0.6852, 0.8526, 0.9603], ["O", 0.5236, 0.6938, 0.6871], ["O", 0.0148, 0.0391, 0.9589], ["O", 0.4988, 0.9897, 0.7937], ["O", 0.7392, 0.5771, 0.9053], ["O", 0.0151, 0.4508, 0.8084], ["O", 0.4719, 0.8036, 0.7434], ["O", 0.1792, 0.3279, 0.9607], ["O", 0.8173, 0.162, 0.6459], ["Sc", 0.6419, 0.9294, 0.7729], ["O", 0.5015, 0.1649, 0.6885], ["Sc", 0.68, 0.6686, 0.6678], ["O", 0.5143, 0.669, 0.9144], ["O", 0.9664, 0.1924, 0.9157], ["Ga", 0.0753, 0.3528, 0.7864], ["O", 0.2763, 0.7033, 0.7976], ["Sc", 0.4457, 0.5365, 0.7945], ["Ga", 0.4068, 0.9315, 0.8782], ["O", 0.498, 0.0004, 0.6434], ["O", 0.611, 0.4774, 0.6914], ["Sc", 0.484, 0.0363, 0.7222], ["O", 0.8076, 0.9835, 0.7448], ["Sc", 0.8274, 0.4922, 0.9358], ["O", 0.3474, 0.6736, 0.9586], ["Ga", 0.3512, 0.873, 0.8186], ["Ga", 0.3006, 0.7622, 0.7589], ["Ga", 0.3456, 0.1854, 0.8875], ["O", 0.6965, 0.3243, 0.7997], ["Sc", 0.1829, 0.3345, 0.7288], ["Ga", 0.8507, 0.0183, 0.9395], ["O", 0.0768, 0.234, 0.8152], ["O", 0.2885, 0.9184, 0.7469], ["Ga", 0.6143, 0.8368, 0.8323], ["Sc", 0.5821, 0.5254, 0.8531], ["O", 0.3645, 0.5023, 0.7207], ["O", 0.626, 0.5562, 0.8126], ["O", 0.2325, 0.035, 0.9135], ["O", 0.1963, 0.1661, 0.7466], ["Sc", 0.3245, 0.4948, 0.674], ["O", 0.3374, 0.1738, 0.6451], ["O", 0.9867, 0.4969, 0.6442], ["O", 0.9672, 0.1459, 0.6937], ["O", 0.9993, 0.0364, 0.6459], ["O", 0.261, 0.8838, 0.8527], ["O", 0.3767, 0.4368, 0.8331], ["Ga", 0.9304, 0.0594, 0.8237], ["O", 0.1079, 0.6342, 0.7527], ["O", 0.6771, 0.684, 0.7383], ["O", 0.5198, 0.4401, 0.762], ["Ga", 0.1225, 0.9254, 0.8404], ["O", 0.0186, 0.9652, 0.8121], ["O", 0.7536, 0.9899, 0.8103], ["Sc", 0.1382, 0.9897, 0.7758], ["Ga", 0.8958, 0.633, 0.881], ["O", 0.1821, 0.4944, 0.9167], ["O", 0.3528, 0.8761, 0.6934], ["Sc", 0.174, 0.6607, 0.9314], ["O", 0.6807, 0.8498, 0.6447], ["O", 0.9658, 0.8094, 0.865], ["O", 0.3518, 0.6666, 0.6459], ["Sc", 0.4918, 0.8403, 0.6682], ["O", 0.2544, 0.4282, 0.7731], ["Ga", 0.845, 0.4034, 0.827], ["O", 0.6725, 0.747, 0.8575], ["Ga", 0.8303, 0.1481, 0.7243], ["O", 0.5002, 0.0153, 0.9581], ["O", 0.1673, 0.9877, 0.69], ["O", 0.5143, 0.5207, 0.9595], ["O", 0.4901, 0.1911, 0.7494], ["O", 0.3177, 0.1342, 0.9632], ["O", 0.8246, 0.1584, 0.9616], ["Ga", 0.4994, 0.3217, 0.6662], ["O", 0.8199, 0.6382, 0.9609], ["O", 0.6755, 0.0219, 0.9148], ["Sc", 0.5144, 0.8282, 0.9338], ["Ga", 0.5902, 0.1686, 0.7787], ["Sc", 0.1307, 0.8338, 0.7171], ["Ga", 0.1342, 0.126, 0.6754], ["Ga", 0.6425, 0.4955, 0.7293], ["O", 0.4879, 0.1162, 0.8875], ["O", 0.1702, 0.8581, 0.8031], ["O", 0.9844, 0.3034, 0.749], ["O", 0.3017, 0.2973, 0.9129], ["O", 0.4841, 0.8747, 0.8485], ["O", 0.1615, 0.3597, 0.6448], ["Sc", 0.6874, 0.6775, 0.9354], ["Ga", 0.8303, 0.0002, 0.6677], ["O", 0.8389, 0.6634, 0.6446], ["O", 0.0007, 0.4792, 0.9583], ["O", 0.76, 0.2997, 0.9095], ["O", 0.7831, 0.4844, 0.8564], ["O", 0.2193, 0.119, 0.8552], ["Sc", 0.8213, 0.1581, 0.8859], ["Ga", 0.0458, 0.3496, 0.9387], ["O", 0.3108, 0.1732, 0.7974], ["O", 0.4938, 0.4851, 0.6461], ["O", 0.7729, 0.2485, 0.8529], ["O", 0.0006, 0.6105, 0.9082], ["Ga", 0.3197, 0.9837, 0.9416], ["Ga", 0.8457, 0.8548, 0.7289], ["Ga", 0.9956, 0.6579, 0.6586], ["O", 0.8289, 0.2963, 0.6987], ["O", 0.1539, 0.8166, 0.6435], ["Ga", 0.6531, 0.2933, 0.8762], ["O", 0.6834, 0.3216, 0.9606], ["O", 0.7941, 0.4918, 0.7439], ["O", 0.6692, 0.1078, 0.7495], ["Ga", 0.6711, 0.179, 0.6695], ["O", 0.8229, 0.8459, 0.6898], ["O", 0.512, 0.3389, 0.8715], ["Ga", 0.1907, 0.1556, 0.9396], ["Ga", 0.2531, 0.2496, 0.8265], ["Sc", 0.9957, 0.3379, 0.6677], ["O", 0.6488, 0.3118, 0.6458], ["Sc", 0.9637, 0.4792, 0.7241], ["Ga", 0.3738, 0.2552, 0.7613], ["O", 0.6604, 0.0216, 0.6921], ["O", 0.3495, 0.8409, 0.9131], ["O", 0.0022, 0.6476, 0.6977], ["O", 0.5417, 0.7449, 0.7974], ["O", 0.8819, 0.0389, 0.8624], ["Ga", 0.675, 0.1656, 0.9413], ["Ga", 0.5087, 0.6734, 0.7263], ["Ga", 0.0803, 0.6453, 0.7945], ["Sc", 0.3563, 0.4899, 0.9317], ["O", 0.1215, 0.4515, 0.6992], ["Ga", 0.839, 0.8665, 0.8767], ["O", 0.2693, 0.2933, 0.6894], ["O", 0.828, 0.8701, 0.9153], ["O", 0.188, 0.8207, 0.96], ["O", 0.0004, 0.859, 0.7445]]}, "structure_after_r2scan": {"lattice_angstrom": [[9.567, 5.524, 0.0], [-9.567, 5.524, 0.0], [0.0, 0.0, 46.353]], "sites_fractional": [["Ga", 0.9985, 0.4985, 0.6045], ["Ga", 0.1636, 0.8307, 0.6039], ["Ga", 0.0011, 0.0052, 0.6068], ["Ga", 0.166, 0.3367, 0.606], ["Ga", 0.3322, 0.6651, 0.6067], ["Ga", 0.335, 0.1712, 0.605], ["Ga", 0.4961, 0.4977, 0.6058], ["Ga", 0.6671, 0.8368, 0.6046], ["Ga", 0.4999, 0.001, 0.6039], ["Ga", 0.6671, 0.333, 0.6059], ["Ga", 0.8324, 0.667, 0.6046], ["Ga", 0.8301, 0.1657, 0.6051], ["N", 0.1665, 0.665, 0.5913], ["N", 0.3309, 0.0006, 0.5916], ["N", 0.1673, 0.1698, 0.5922], ["N", 0.333, 0.5005, 0.5914], ["N", 0.4986, 0.8329, 0.5914], ["N", 0.5023, 0.3354, 0.5914], ["N", 0.6643, 0.6666, 0.5923], ["N", 0.8347, 0.0021, 0.5915], ["N", 0.6663, 0.1676, 0.591], ["N", 0.8319, 0.5, 0.5912], ["N", 0.9983, 0.8369, 0.5918], ["N", 0.997, 0.3316, 0.5914], ["Ga", 0.1672, 0.6662, 0.5493], ["Ga", 0.333, 0.0003, 0.5493], ["Ga", 0.1666, 0.1672, 0.5498], ["Ga", 0.3333, 0.5002, 0.5496], ["Ga", 0.4994, 0.8327, 0.5494], ["Ga", 0.5007, 0.3339, 0.5494], ["Ga", 0.666, 0.6663, 0.5497], ["Ga", 0.8339, 0.0006, 0.5494], ["Ga", 0.667, 0.1672, 0.5492], ["Ga", 0.8329, 0.4997, 0.5493], ["Ga", 0.9996, 0.8344, 0.5495], ["Ga", 0.9998, 0.3329, 0.5494], ["N", 0.0, 0.5, 0.5355], ["N", 0.1667, 0.8333, 0.5355], ["N", 0.0, 0.0, 0.5355], ["N", 0.1667, 0.3333, 0.5355], ["N", 0.3333, 0.6667, 0.5355], ["N", 0.3333, 0.1667, 0.5355], ["N", 0.5, 0.5, 0.5355], ["N", 0.6667, 0.8333, 0.5355], ["N", 0.5, 0.0, 0.5355], ["N", 0.6667, 0.3333, 0.5355], ["N", 0.8333, 0.6667, 0.5355], ["N", 0.8333, 0.1667, 0.5355], ["Ga", 0.0, 0.5, 0.4932], ["Ga", 0.1667, 0.8333, 0.4932], ["Ga", 0.0, 0.0, 0.4932], ["Ga", 0.1667, 0.3333, 0.4932], ["Ga", 0.3333, 0.6667, 0.4932], ["Ga", 0.3333, 0.1667, 0.4932], ["Ga", 0.5, 0.5, 0.4932], ["Ga", 0.6667, 0.8333, 0.4932], ["Ga", 0.5, 0.0, 0.4932], ["Ga", 0.6667, 0.3333, 0.4932], ["Ga", 0.8333, 0.6667, 0.4932], ["Ga", 0.8333, 0.1667, 0.4932], ["N", 0.1667, 0.6667, 0.4794], ["N", 0.3333, 1.0, 0.4794], ["N", 0.1667, 0.1667, 0.4794], ["N", 0.3333, 0.5, 0.4794], ["N", 0.5, 0.8333, 0.4794], ["N", 0.5, 0.3333, 0.4794], ["N", 0.6667, 0.6667, 0.4794], ["N", 0.8333, 1.0, 0.4794], ["N", 0.6667, 0.1667, 0.4794], ["N", 0.8333, 0.5, 0.4794], ["N", 0.0, 0.8333, 0.4794], ["N", 1.0, 0.3333, 0.4794], ["Ga", 0.1667, 0.6667, 0.4372], ["Ga", 0.3333, 1.0, 0.4372], ["Ga", 0.1667, 0.1667, 0.4372], ["Ga", 0.3333, 0.5, 0.4372], ["Ga", 0.5, 0.8333, 0.4372], ["Ga", 0.5, 0.3333, 0.4372], ["Ga", 0.6667, 0.6667, 0.4372], ["Ga", 0.8333, 1.0, 0.4372], ["Ga", 0.6667, 0.1667, 0.4372], ["Ga", 0.8333, 0.5, 0.4372], ["Ga", 0.0, 0.8333, 0.4372], ["Ga", 1.0, 0.3333, 0.4372], ["N", 0.0, 0.5, 0.4234], ["N", 0.1667, 0.8333, 0.4234], ["N", 0.0, 0.0, 0.4234], ["N", 0.1667, 0.3333, 0.4234], ["N", 0.3333, 0.6667, 0.4234], ["N", 0.3333, 0.1667, 0.4234], ["N", 0.5, 0.5, 0.4234], ["N", 0.6667, 0.8333, 0.4234], ["N", 0.5, 0.0, 0.4234], ["N", 0.6667, 0.3333, 0.4234], ["N", 0.8333, 0.6667, 0.4234], ["N", 0.8333, 0.1667, 0.4234], ["Ga", 0.0, 0.5, 0.3812], ["Ga", 0.1667, 0.8333, 0.3812], ["Ga", 0.0, 0.0, 0.3812], ["Ga", 0.1667, 0.3333, 0.3812], ["Ga", 0.3333, 0.6667, 0.3812], ["Ga", 0.3333, 0.1667, 0.3812], ["Ga", 0.5, 0.5, 0.3812], ["Ga", 0.6667, 0.8333, 0.3812], ["Ga", 0.5, 0.0, 0.3812], ["Ga", 0.6667, 0.3333, 0.3812], ["Ga", 0.8333, 0.6667, 0.3812], ["Ga", 0.8333, 0.1667, 0.3812], ["N", 0.1667, 0.6667, 0.3674], ["N", 0.3333, 1.0, 0.3674], ["N", 0.1667, 0.1667, 0.3674], ["N", 0.3333, 0.5, 0.3674], ["N", 0.5, 0.8333, 0.3674], ["N", 0.5, 0.3333, 0.3674], ["N", 0.6667, 0.6667, 0.3674], ["N", 0.8333, 1.0, 0.3674], ["N", 0.6667, 0.1667, 0.3674], ["N", 0.8333, 0.5, 0.3674], ["N", 0.0, 0.8333, 0.3674], ["N", 1.0, 0.3333, 0.3674], ["H", 0.3333, 1.0, 0.3454], ["H", 0.1667, 0.1667, 0.3454], ["H", 0.3333, 0.5, 0.3454], ["H", 0.5, 0.8333, 0.3454], ["H", 0.6667, 0.6667, 0.3454], ["H", 0.6667, 0.1667, 0.3454], ["H", 0.8333, 0.5, 0.3454], ["H", 0.0, 0.8333, 0.3454], ["H", 1.0, 0.3333, 0.3454], ["Ga", 0.0003, 0.4952, 0.9996], ["Ga", 0.1682, 0.8301, 0.9995], ["Ga", 0.0052, 0.0042, 0.9989], ["Ga", 0.1708, 0.3324, 0.001], ["Ga", 0.3356, 0.6661, 0.9986], ["Ga", 0.3354, 0.1646, 0.002], ["Ga", 0.5038, 0.5016, 0.9988], ["Ga", 0.6704, 0.8348, 0.0005], ["Ga", 0.5001, 0.0011, 0.0001], ["Ga", 0.668, 0.332, 1.0], ["Ga", 0.8343, 0.6643, 1.0], ["Ga", 0.8327, 0.1644, 0.0017], ["N", 0.1668, 0.6624, 0.0131], ["N", 0.3339, 0.996, 0.0145], ["N", 0.1692, 0.1666, 0.0147], ["N", 0.3365, 0.5011, 0.0135], ["N", 0.5017, 0.8344, 0.013], ["N", 0.5027, 0.3345, 0.0135], ["N", 0.6694, 0.6678, 0.0139], ["N", 0.8376, 0.9999, 0.0141], ["N", 0.666, 0.1648, 0.0144], ["N", 0.8362, 0.4981, 0.0138], ["N", 0.0025, 0.8347, 0.0123], ["N", 0.0019, 0.3311, 0.0137], ["Ga", 0.1668, 0.6659, 0.0554], ["Ga", 0.3334, 0.999, 0.0562], ["Ga", 0.1665, 0.1665, 0.0563], ["Ga", 0.3342, 0.5006, 0.0556], ["Ga", 0.5, 0.8335, 0.0555], ["Ga", 0.5007, 0.3342, 0.0557], ["Ga", 0.6669, 0.6666, 0.0558], ["Ga", 0.8342, 0.9997, 0.056], ["Ga", 0.6661, 0.1664, 0.0562], ["Ga", 0.8339, 0.4998, 0.0558], ["Ga", 0.0004, 0.8338, 0.0552], ["Ga", 0.0005, 0.3336, 0.056], ["N", 0.0, 0.5, 0.0698], ["N", 0.1667, 0.8333, 0.0698], ["N", 0.0, 0.0, 0.0698], ["N", 0.1667, 0.3333, 0.0698], ["N", 0.3333, 0.6667, 0.0698], ["N", 0.3333, 0.1667, 0.0698], ["N", 0.5, 0.5, 0.0698], ["N", 0.6667, 0.8333, 0.0698], ["N", 0.5, 0.0, 0.0698], ["N", 0.6667, 0.3333, 0.0698], ["N", 0.8333, 0.6667, 0.0698], ["N", 0.8333, 0.1667, 0.0698], ["Ga", 0.0, 0.5, 0.1121], ["Ga", 0.1667, 0.8333, 0.1121], ["Ga", 0.0, 0.0, 0.1121], ["Ga", 0.1667, 0.3333, 0.1121], ["Ga", 0.3333, 0.6667, 0.1121], ["Ga", 0.3333, 0.1667, 0.1121], ["Ga", 0.5, 0.5, 0.1121], ["Ga", 0.6667, 0.8333, 0.1121], ["Ga", 0.5, 0.0, 0.1121], ["Ga", 0.6667, 0.3333, 0.1121], ["Ga", 0.8333, 0.6667, 0.1121], ["Ga", 0.8333, 0.1667, 0.1121], ["N", 0.1667, 0.6667, 0.1259], ["N", 0.3333, 1.0, 0.1259], ["N", 0.1667, 0.1667, 0.1259], ["N", 0.3333, 0.5, 0.1259], ["N", 0.5, 0.8333, 0.1259], ["N", 0.5, 0.3333, 0.1259], ["N", 0.6667, 0.6667, 0.1259], ["N", 0.8333, 1.0, 0.1259], ["N", 0.6667, 0.1667, 0.1259], ["N", 0.8333, 0.5, 0.1259], ["N", 0.0, 0.8333, 0.1259], ["N", 1.0, 0.3333, 0.1259], ["Ga", 0.1667, 0.6667, 0.1681], ["Ga", 0.3333, 1.0, 0.1681], ["Ga", 0.1667, 0.1667, 0.1681], ["Ga", 0.3333, 0.5, 0.1681], ["Ga", 0.5, 0.8333, 0.1681], ["Ga", 0.5, 0.3333, 0.1681], ["Ga", 0.6667, 0.6667, 0.1681], ["Ga", 0.8333, 1.0, 0.1681], ["Ga", 0.6667, 0.1667, 0.1681], ["Ga", 0.8333, 0.5, 0.1681], ["Ga", 0.0, 0.8333, 0.1681], ["Ga", 1.0, 0.3333, 0.1681], ["N", 0.0, 0.5, 0.1819], ["N", 0.1667, 0.8333, 0.1819], ["N", 0.0, 0.0, 0.1819], ["N", 0.1667, 0.3333, 0.1819], ["N", 0.3333, 0.6667, 0.1819], ["N", 0.3333, 0.1667, 0.1819], ["N", 0.5, 0.5, 0.1819], ["N", 0.6667, 0.8333, 0.1819], ["N", 0.5, 0.0, 0.1819], ["N", 0.6667, 0.3333, 0.1819], ["N", 0.8333, 0.6667, 0.1819], ["N", 0.8333, 0.1667, 0.1819], ["Ga", 0.0, 0.5, 0.2241], ["Ga", 0.1667, 0.8333, 0.2241], ["Ga", 0.0, 0.0, 0.2241], ["Ga", 0.1667, 0.3333, 0.2241], ["Ga", 0.3333, 0.6667, 0.2241], ["Ga", 0.3333, 0.1667, 0.2241], ["Ga", 0.5, 0.5, 0.2241], ["Ga", 0.6667, 0.8333, 0.2241], ["Ga", 0.5, 0.0, 0.2241], ["Ga", 0.6667, 0.3333, 0.2241], ["Ga", 0.8333, 0.6667, 0.2241], ["Ga", 0.8333, 0.1667, 0.2241], ["N", 0.1667, 0.6667, 0.2379], ["N", 0.3333, 1.0, 0.2379], ["N", 0.1667, 0.1667, 0.2379], ["N", 0.3333, 0.5, 0.2379], ["N", 0.5, 0.8333, 0.2379], ["N", 0.5, 0.3333, 0.2379], ["N", 0.6667, 0.6667, 0.2379], ["N", 0.8333, 1.0, 0.2379], ["N", 0.6667, 0.1667, 0.2379], ["N", 0.8333, 0.5, 0.2379], ["N", 0.0, 0.8333, 0.2379], ["N", 1.0, 0.3333, 0.2379], ["H", 0.3333, 1.0, 0.2599], ["H", 0.1667, 0.1667, 0.2599], ["H", 0.3333, 0.5, 0.2599], ["H", 0.5, 0.8333, 0.2599], ["H", 0.6667, 0.6667, 0.2599], ["H", 0.6667, 0.1667, 0.2599], ["H", 0.8333, 0.5, 0.2599], ["H", 0.0, 0.8333, 0.2599], ["H", 1.0, 0.3333, 0.2599], ["O", 0.905, 0.6028, 0.8072], ["Sc", 0.7317, 0.5165, 0.7857], ["Sc", 0.3178, 0.9936, 0.6641], ["O", 0.6828, 0.8513, 0.9604], ["O", 0.5204, 0.6929, 0.6873], ["O", 0.0122, 0.0394, 0.9589], ["O", 0.4951, 0.9909, 0.7936], ["O", 0.7377, 0.5777, 0.9055], ["O", 0.0114, 0.45, 0.8086], ["O", 0.4672, 0.8018, 0.7438], ["O", 0.1773, 0.3284, 0.9608], ["O", 0.8178, 0.1637, 0.6458], ["Sc", 0.6365, 0.9286, 0.7732], ["O", 0.5028, 0.1653, 0.6887], ["Sc", 0.6779, 0.669, 0.6679], ["O", 0.5118, 0.6682, 0.9145], ["O", 0.9632, 0.193, 0.9157], ["Ga", 0.0712, 0.352, 0.7867], ["O", 0.2729, 0.704, 0.7979], ["Sc", 0.4404, 0.5368, 0.7949], ["Ga", 0.4049, 0.9319, 0.8782], ["O", 0.4964, 0.0002, 0.6436], ["O", 0.6073, 0.477, 0.6917], ["Sc", 0.4761, 0.0375, 0.7232], ["O", 0.8022, 0.9824, 0.7452], ["Sc", 0.8253, 0.4917, 0.9358], ["O", 0.3457, 0.6727, 0.9586], ["Ga", 0.3485, 0.8743, 0.8186], ["Ga", 0.2961, 0.7613, 0.7592], ["Ga", 0.3429, 0.1844, 0.8875], ["O", 0.6941, 0.3261, 0.7997], ["Sc", 0.1783, 0.3354, 0.7291], ["Ga", 0.848, 0.0186, 0.9394], ["O", 0.0732, 0.2341, 0.8156], ["O", 0.2832, 0.9173, 0.7474], ["Ga", 0.6127, 0.8386, 0.8326], ["Sc", 0.5746, 0.5249, 0.8531], ["O", 0.3614, 0.5015, 0.7206], ["O", 0.6202, 0.5552, 0.8129], ["O", 0.2297, 0.0337, 0.9136], ["O", 0.1915, 0.1672, 0.7473], ["Sc", 0.3231, 0.4927, 0.6741], ["O", 0.344, 0.1767, 0.6451], ["O", 0.9866, 0.4982, 0.6444], ["O", 0.9639, 0.1443, 0.6945], ["O", 0.9952, 0.0364, 0.6464], ["O", 0.2597, 0.8865, 0.8529], ["O", 0.3717, 0.4372, 0.8336], ["Ga", 0.927, 0.0592, 0.8238], ["O", 0.1032, 0.6342, 0.753], ["O", 0.6728, 0.6832, 0.7386], ["O", 0.5148, 0.441, 0.7623], ["Ga", 0.1194, 0.9254, 0.8405], ["O", 0.0142, 0.964, 0.8123], ["O", 0.7505, 0.9904, 0.8104], ["Sc", 0.1348, 0.9893, 0.7761], ["Ga", 0.8931, 0.6317, 0.8809], ["O", 0.1807, 0.4948, 0.9168], ["O", 0.3516, 0.8786, 0.6938], ["Sc", 0.1714, 0.6608, 0.9313], ["O", 0.6773, 0.8471, 0.6447], ["O", 0.9631, 0.8085, 0.8651], ["O", 0.3505, 0.6659, 0.6459], ["Sc", 0.4883, 0.8394, 0.6684], ["O", 0.2498, 0.4282, 0.7733], ["Ga", 0.8416, 0.4027, 0.8271], ["O", 0.6693, 0.7467, 0.8576], ["Ga", 0.8261, 0.1464, 0.7247], ["O", 0.4979, 0.0149, 0.9582], ["O", 0.1653, 0.9883, 0.6906], ["O", 0.5122, 0.5207, 0.9597], ["O", 0.4843, 0.1917, 0.75], ["O", 0.3137, 0.132, 0.9633], ["O", 0.8199, 0.156, 0.9617], ["Ga", 0.504, 0.3228, 0.6659], ["O", 0.8174, 0.6369, 0.961], ["O", 0.6732, 0.0206, 0.915], ["Sc", 0.5118, 0.8274, 0.9339], ["Ga", 0.5876, 0.1704, 0.7788], ["Sc", 0.1258, 0.8323, 0.7175], ["Ga", 0.1226, 0.1216, 0.6774], ["Ga", 0.637, 0.4942, 0.7297], ["O", 0.4861, 0.1162, 0.8881], ["O", 0.1664, 0.8582, 0.8035], ["O", 0.9791, 0.3019, 0.7495], ["O", 0.2995, 0.2962, 0.913], ["O", 0.4827, 0.877, 0.8486], ["O", 0.1601, 0.362, 0.6448], ["Sc", 0.6853, 0.6775, 0.9356], ["Ga", 0.8239, 0.999, 0.6681], ["O", 0.8373, 0.6634, 0.6448], ["O", 0.9991, 0.4792, 0.9583], ["O", 0.7569, 0.2992, 0.9095], ["O", 0.781, 0.4824, 0.8567], ["O", 0.2151, 0.1189, 0.8555], ["Sc", 0.8173, 0.1568, 0.8858], ["Ga", 0.0445, 0.35, 0.9386], ["O", 0.3064, 0.174, 0.7979], ["O", 0.4937, 0.4856, 0.6461], ["O", 0.7682, 0.2457, 0.8528], ["O", 0.998, 0.6094, 0.9081], ["Ga", 0.3174, 0.9826, 0.9415], ["Ga", 0.8408, 0.8541, 0.7294], ["Ga", 0.9946, 0.6587, 0.6587], ["O", 0.8258, 0.2945, 0.699], ["O", 0.153, 0.8182, 0.6438], ["Ga", 0.65, 0.2929, 0.8762], ["O", 0.682, 0.321, 0.9607], ["O", 0.7891, 0.4912, 0.7442], ["O", 0.6631, 0.1067, 0.7492], ["Ga", 0.6709, 0.1776, 0.6696], ["O", 0.8202, 0.8453, 0.6902], ["O", 0.5087, 0.3378, 0.8713], ["Ga", 0.1882, 0.1543, 0.9395], ["Ga", 0.2491, 0.2501, 0.827], ["Sc", 0.9946, 0.3397, 0.6679], ["O", 0.6526, 0.3134, 0.6458], ["Sc", 0.9588, 0.4781, 0.7243], ["Ga", 0.3691, 0.2569, 0.7619], ["O", 0.6651, 0.0189, 0.691], ["O", 0.3472, 0.8409, 0.9132], ["O", 1.0, 0.647, 0.6978], ["O", 0.5375, 0.7451, 0.7981], ["O", 0.8779, 0.0376, 0.8625], ["Ga", 0.6721, 0.1651, 0.9412], ["Ga", 0.5047, 0.673, 0.7264], ["Ga", 0.0767, 0.6447, 0.7947], ["Sc", 0.3542, 0.4897, 0.9318], ["O", 0.1168, 0.4513, 0.6999], ["Ga", 0.8363, 0.8652, 0.8768], ["O", 0.2598, 0.2908, 0.6899], ["O", 0.8247, 0.8705, 0.9153], ["O", 0.1867, 0.8202, 0.9601], ["O", 0.9965, 0.86, 0.7447]]}, "definitions": "The barrier for holes is the channel's valence edge less the insulator's, and that for electrons is the insulator's conduction edge less the channel's. By our own rule, the glass's valence edge passes over one filled level for every 20 anions, which in oxides usually puts it 0.2 to 0.7 eV under the highest, and with nitrogen can put it further. Its conduction edge passes over up to as many empty levels that are spread over fewer than ten atoms.", "run_times": ["r²SCAN and HSE06 on the channel's crystal (4 atoms): 11 s on 16 vCPUs (Intel Xeon).", "melt, quench and vibrations of the glass with PET-MAD, 6 runs (120 atoms): 2,672 to 3,173 s each on 4 vCPUs (AMD EPYC).", "r²SCAN relaxation of the glass in the DFT code, 6 runs (120 atoms): 121 to 399 s each on 16 vCPUs (AMD EPYC, Intel Xeon).", "levels of the glass in the DFT code, once with HSE06 and twice with dielectric-dependent PBE0, 6 runs (120 atoms): 369 to 924 s each on 16 vCPUs (AMD EPYC, Intel Xeon).", "melt and quench of the insulator on the channel with PET-MAD, 10 runs (302 atoms): 1,100 to 2,052 s each on 16 vCPUs (AMD EPYC, Intel Xeon).", "r²SCAN relaxation of the stack in the DFT code, 10 runs (392 atoms): 289 to 1,591 s each on 16 vCPUs (AMD EPYC, Intel Xeon)."]}